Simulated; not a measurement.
{"formula": "TiV(PO4)3", "space_group": "R3c", "property": "elastic stiffness", "method": {"name": "r²SCAN, from the stresses under small strains with the atoms relaxed, at 0 K", "program": "dft", "known_error": "In our tests of r²SCAN on semiconductors and insulators without moments, the bulk modulus was typically 6% from the measured one (167 crystals), and the shear modulus 4%, mostly too high (57)."}, "notes": ["The remaining notes are on the crystal's structure and ground state.", "The gap in r²SCAN is typically 20 to 30% too narrow, by our tests."], "caution": "Some of these results are doubtful; see the notes after them.", "values": {"bulk_modulus_GPa": null, "shear_modulus_GPa": null, "young_modulus_GPa": null, "poisson_ratio": null, "elastically_stable": null, "elastic_constants_GPa": null, "density_g_per_cm3": 2.86}, "structure": {"cell": {"a": 8.473, "c": 21.513}, "sites": [["Ti", "6a", 0, 0, 0.0005], ["V", "6a", 0, 0, 0.2225], ["P", "18b", 0.0567, 0.3834, 0.2784], ["O", "18b", 0.0215, 0.1936, 0.5539], ["O", "18b", 0.0417, 0.1936, 0.2698], ["O", "18b", 0.1538, 0.4681, 0.6194], ["O", "18b", 0.1751, 0.4681, 0.3362]], "relaxed_in": "r²SCAN", "starting_structure": "a calculated one from the Materials Project"}, "ground_state": {"method": "r²SCAN", "program": "dft", "energy_above_hull_meV_per_atom": 34, "magnetic_order": "none"}, "notes_on_the_results": {"notes": ["A strain of about 1% moves atoms by up to 0.20 Å, too far for the stresses to be taken as linear in it, so there are no reliable elastic constants. The crystal is very soft along that motion, or unstable. Atoms of the site O1, counting that element's sites in the structure's order, move furthest, one of them roughly along [12−1], under the strain ε₁ = −1% (x along a and y in the plane of a and b).", "A linear fit to the stresses all the same gives, in GPa, C₁₁ = 210, C₁₂ = 61.7, C₁₃ = 71.2, C₃₃ = 70.3, C₄₄ = 43.0, C₁₄ = −16.3 (atoms relaxed under strains of about 1%, x along a and y in the plane of a and b). Hill's mean of those gives a bulk modulus of 85.0 GPa and a shear modulus of 42.5 GPa. These numbers may be far off, and don't count as results."]}, "run_times": {"this_property": ["r²SCAN relaxation in a fixed cell for the elastic constants, 4 runs (34 atoms, 50 k-points): from 63 s (6 steps) to 86 s (11 steps) on 16 vCPUs (AMD EPYC), summing to 5.0 min."]}}